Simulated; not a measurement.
{"formula": "Ca5VO6", "space_group": "C2/m", "property": "orbital make-up of the electronic states", "method": {"name": "r²SCAN+U (U = 1 eV on V), with Löwdin's projections of the states", "program": "our DFT code", "known_error": "In our tests on eleven compounds of Cr to Ni, VASP's U, which acts on other orbitals than our DFT code's, gave the d states 1 to 9 points more of the valence edge, in one made the lowest empty state another band's, and moved the d states' centre up by up to 0.4 eV and the anion's p down by up to 0.6 in the five where those were compared, while another choice of orbitals often changes a share by 10 to 60% of itself."}, "notes": ["Our DFT code projects the states on free atoms' orbitals, made orthogonal by Löwdin's method, and our own script averages over energy, so counts and shares are approximate.", "A shell's centre is the mean energy of the middle 80% of its filled states, over all its element's atoms, and its marks are the means around their 10% and 90% points. Its count includes its share of the bonds, so a formally empty shell has one too.", "What a shell has below the lowest energy that is counted, as in the 2s bands of N, O and F, is left out, so its count can be short.", "Energies are from the valence-band top, and states are counted down to −12 eV. A shell may have gaps between its marks, so its centre is a mean and needn't be a level. Weight in a distant band can pull a mark far out, and the centre too.", "The U lowers the filled states of the shell that it acts on and raises the empty ones, so these figures depend on its size.", "The shares of the highest filled and the lowest empty state are means over any states that are degenerate with them. Those within 0.3 eV can differ, since a flatter band nearby can outweigh that state.", "The rest of the states lies in shells that aren't named, such as most elements' outer s, or in no orbital, as between the atoms. Most metals' empty p shells aren't projected on, so their neighbours' counts and shares take in part of that weight.", "The empty d shell of Ca is projected on for the shares, and not for the counts.", "The d shell of Ca is wide enough to take in part of the neighbours' states, so its weight in the filled states can be too high.", "The remaining notes are on the crystal's structure and ground state.", "In our tests on oxides, the gap in r²SCAN with a U missed measured ones by 0.5 eV on average, and was about as often too wide as too narrow.", "r²SCAN+U can choose the wrong magnetic order, or give one to a crystal that really has none."], "caution": "The crystal's structure or ground state is in some doubt; see the notes after the results.", "values": {"filled_shells": {"V 3d": {"electrons_per_atom": 3.5, "centre_eV": -0.91, "lower_mark_eV": -3.9, "upper_mark_eV": -0.1}, "O 2p": {"electrons_per_atom": 5.4, "centre_eV": -3.48, "lower_mark_eV": -4.4, "upper_mark_eV": -2.8}}, "shares_within_0.3_eV_of_the_valence_band_top_percent": {"V 3d": 82, "O 2p": 13, "Ca 3d": 4, "the rest": 1}, "shares_within_0.3_eV_of_the_conduction_band_bottom_percent": {"Ca 3d": 79, "V 3d": 16, "O 2p": 3, "the rest": 1}, "shares_of_the_highest_filled_state_percent": {"V 3d": 83, "O 2p": 16, "Ca 3d": 1, "the rest": 1}, "shares_of_the_lowest_empty_state_percent": {"Ca 3d": 79, "V 3d": 18, "O 2p": 2, "the rest": 1}}, "structure": {"cell": {"a": 5.77, "b": 9.994, "c": 5.762, "beta": 109.48}, "sites": [["Ca", "2a", 0, 0, 0], ["Ca", "4g", 0, 0.3354, 0], ["Ca", "4h", 0, 0.167, 0.5], ["V", "2d", 0, 0.5, 0.5], ["O", "4i", 0.2591, 0, 0.7425], ["O", "8j", 0.2426, 0.339, 0.7448]], "relaxed_in": "r²SCAN+U (U = 1 eV on V)", "starting_structure": "a calculated one from the Alexandria database"}, "ground_state": {"method": "r²SCAN+U", "program": "our DFT code", "energy_above_hull_meV_per_atom": 28, "magnetic_order": "antiferromagnetic"}, "notes_on_the_results": {"notes": ["The remaining notes are on the crystal's structure and ground state.", "The lowest calculated mixture of competing phases rests on the fitted energy of V, with which that metal's compounds are usually off by 0.1 eV for each of its atoms, and seldom by over 0.3. Alloys and other metal-rich compounds of V are left out in r²SCAN+U, and one of them might lower the mixture."]}, "run_times": {"this_property": ["Our DFT code, r²SCAN+U single point with density of states, 2 runs (24 atoms, 80 k-points, 640-point k-mesh for the density of states, spin-polarised): 89 s to 1.8 min each on 16 vCPUs (AMD EPYC).", "Of these, the runs added for the analysis of the shells (methods run: r²SCAN+U) used 24 vCPU-minutes.", "Of these, the runs added for the analysis of the band edges (methods run: r²SCAN+U) used 29 vCPU-minutes.", "A calculation may also rest on runs that weren't added for it."]}}